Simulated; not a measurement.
{"formula": "Sr2Pt3AuSi4", "space_group": "P-4m2", "property": "surface energy and work function", "of": {"face": "(0 0 1)", "terminations": ["half a plane of Sr, with Pt at 1.25 Å beneath it as cut", "half a plane of Sr, with Si at 1.21 Å beneath it as cut"]}, "method": {"name": "r²SCAN on a slab", "program": "dft", "known_error": "In our r²SCAN tests, work functions were 0.2 eV too low on average and up to 0.7 (37 faces of 16 crystals), and five elements' mean surface energies within 21% of measurement; compounds' are untested."}, "notes": ["The surface stress is rough: in our test on one face of a metal, it went from 0.8 to 1.9 N/m with the mesh and the thickness.", "The cut leaves half of one plane on each side, and a face that ends in a whole plane can have very different values.", "The cut breaks 21.3 Sr–Si (3.26 to 3.30 Å), 16.0 Sr–Pt (3.31 to 3.34 Å), 5.3 Pt–Si (2.46 Å) and 5.3 Sr–Au (3.34 Å) bonds per nm², for the two new faces together.", "The slab's two sides differ, so its energy and stress are their means, and any pair of numbers is in the order of the terminations.", "The slab is bare and stoichiometric. A learned potential (PET-OMat) chose its cut and starting positions, from which r²SCAN relaxed it, with its middle held. A reconstruction may have been missed, and no other thickness was tried.", "The values leave out spin–orbit coupling."], "structure": {"cell": {"a": 4.336, "c": 9.931}, "sites": [["Sr", "2g", 0, 0.5, 0.2552], ["Pt", "1a", 0, 0, 0], ["Pt", "2g", 0, 0.5, 0.619], ["Au", "1b", 0.5, 0.5, 0], ["Si", "1c", 0.5, 0.5, 0.5], ["Si", "1d", 0, 0, 0.5], ["Si", "2g", 0, 0.5, 0.8671]], "relaxed_in": "r²SCAN", "starting_structure": "a calculated one from the Alexandria database", "slab": {"atoms": 40, "thickness_A": 19.9, "surface_cell": {"a": 6.13, "b": 6.13, "gamma": 90.0}}}, "values": {"mean_surface_energy_J_per_m2": 1.21, "work_function_eV": [2.02, 1.71], "mean_tensile_surface_stress_averaged_over_directions_N_per_m": 0.0, "outer_atoms_move_out_from_slab_middle_A": [{"Sr": -0.13}, {"Sr": -0.2}]}, "ground_state": {"method": "r²SCAN", "program": "dft", "energy_above_hull_meV_per_atom": 21, "magnetic_order": "none"}, "notes_on_the_results": {"notes": ["Another cut of this face gives 1.13 J/m², as the mean of its two sides."]}, "run_times": {"this_property": ["The learned potential PET-OMat, first guess at the structure, which DFT may not use (10 atoms): 8 s on 4 vCPUs (Intel Xeon).", "The learned potential PET-OMat, screening and relaxations of candidate slabs, 3 runs (at most 112 atoms): from 37 s (1 face) to 5.5 min (13 faces) on 16 vCPUs, summing to 6.9 min.", "r²SCAN relaxation in a fixed cell, 5 runs (cell with vacuum): from 29 s (40 atoms, 36 k-points, 5 steps) to 75 s (40 atoms, 45 k-points, 4 steps) on 16 vCPUs (AMD EPYC), summing to 4.0 min.", "r²SCAN single point, 9 runs: from 19 s (10 atoms, 1,105 k-points) to 61 s (40 atoms, 91 k-points, cell with vacuum) on 16 vCPUs, summing to 5.0 min.", "Together these used 4.2 vCPU-hours.", "These runs were for 5 cuts of its faces together."]}}